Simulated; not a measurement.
{"formula": "LaYMn2Si4", "space_group": "Pm", "property": "altermagnetism and spin splitting", "method": {"name": "r²SCAN", "program": "dft", "known_error": "Its classing of a given order agreed with a second analysis for all 137 antiferromagnets in our tests, so it is as sure as the calculated order and structure."}, "notes": ["The remaining notes are on the crystal's structure and ground state.", "r²SCAN can give a metal moments that are too large, or that the real one lacks, and can choose the wrong order."], "structure": {"cell": {"a": 4.568, "b": 3.883, "c": 8.445, "beta": 99.49}, "sites": [["La", "1a", 0, 0, 0], ["Y", "1b", 0.1234, 0.5, 0.391], ["Mn", "1a", 0.6688, 0, 0.5786], ["Mn", "1b", 0.4544, 0.5, 0.802], ["Si", "1a", 0.2026, 0, 0.6597], ["Si", "1a", 0.596, 0, 0.2875], ["Si", "1b", 0.5329, 0.5, 0.1133], ["Si", "1b", 0.9193, 0.5, 0.7163]], "relaxed_in": "r²SCAN", "starting_structure": "a calculated one from the Open Quantum Materials Database"}, "values": {"is_altermagnet": false, "largest_spin_moment_within_a_sphere_μB": 3.03}, "ground_state": {"method": "r²SCAN", "program": "dft", "energy_above_hull_meV_per_atom": 28, "magnetic_order": "antiferromagnetic"}, "notes_on_the_results": {"notes": ["In the calculated order, spins are parallel out to 3.88 Å, and opposed in all of the Mn1–Mn2 pairs at 4.24 Å and in all of the Mn1–Mn1 pairs at 4.57 Å. An element's sites are numbered as they come in the structure. The real crystal's pattern can be another.", "It isn't an altermagnet, since a translation takes one spin's atoms to the other's, which makes the two spins' bands the same at every k-point. None of the orders that were searched is one."]}}